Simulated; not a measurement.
{"guest": "F", "face": "NiSi₂(111)", "about": "F in place of Si, from the face inwards. That bears on whether it gathers at the face of a growing film of NiSi2, or is buried in it. The face was cut from the crystal with a = 5.44 Å, with Si outermost.", "method": "Plane-wave PAW DFT in VASP 6.6.1, with its usual datasets at 450 eV. rev-vdW-DF2 made the structures, from the proposals of the learned potential PET-MAD. RPBE, BEEF-vdW and r²SCAN+rVV10 are single points on those, with all lengths scaled to each one's own lattice. The face is an ideal one, in a small cell with no other defect, and energies are electronic unless they say otherwise. The slab is Ni16Si32, 10.9 Å thick with its lowest 16 atoms held, in a cell of 0.51 nm² by 24.5 Å. Its k-mesh is 3×3 for structures and 5×5 for energies, which are extrapolated from a Gaussian smearing of 0.2 eV, and have a dipole correction. The slab's runs have no spin, and each state was tested for a magnet from one start in rev-vdW-DF2. Against rev-vdW-DF2's, lengths are +0.8% in RPBE, +0.3% in BEEF-vdW, -1.0% in r²SCAN+rVV10. The guest is counted from HF less ½ H2, in the gas, and the atom that it replaces from solid Si, which needn't be in equilibrium with this compound.", "search": "One Si atom was replaced in each of 4 of its planes. At each site, PET-MAD relaxed 32 starts up to 1.5 Å off the site, and DFT the lowest one or two that stayed within 2.4 Å of it and left the other atoms on theirs. Any structure in which whole planes of the film had slid was set aside, even if lower, since these values are for the unfaulted film. The guest may be lower between the atoms, on top of the face, or where a neighbour has filled the site, none of which is sought here, and nor is any barrier.", "known_errors": ["Our check against measurements, mostly quoted ones, had only lone atoms in pure metals, with no halogen and only two on a lattice site. It added the interstitials' zero-point energies. For the deepest H's energy against the enthalpy of solution in the bulk, in 14 cases (H), rev-vdW-DF2 was off by a mean 0.11 eV (24% of their mean size), and by 21% in the changes between them, which met our mark. The first figure is 42% in RPBE, 52% in BEEF-vdW and 23% in r²SCAN+rVV10. For the face's state against the deepest, beside the enthalpy of segregation, in 15 cases (C, S, Si and H), rev-vdW-DF2 was off by a mean 0.29 eV (23% of their mean size), and by 56% in the changes between them, which missed our mark. The first figure is 25% in RPBE, 25% in BEEF-vdW and 30% in r²SCAN+rVV10. Those on a lattice site were off by 0.70 eV (50%) and 0.75 eV (79%), against measurements that we had marked beforehand as weak.", "In random samples, the differences between a case's states and tops moved by a mean 0.01 eV (1% of their mean size) and at most 0.10 eV, in 174 cases, with two more k-points each way in rev-vdW-DF2. Lone atoms' formation energies then moved by a mean 0.01 eV (1% of their mean size) and at most 0.14 eV, in 171 cases. The Bader charges' grid wasn't tested.", "Our DFT code, a second code with its own datasets, differed on the energies between states and tops by a mean 0.02 eV (1% of their mean size) and at most 0.14 eV, in 122 cases, and in r²SCAN+rVV10 by a mean 0.02 eV (1% of their mean size) and at most 0.15 eV, in 122 cases. It didn't repeat the formation energies.", "On lattice sites, a larger slab moved those differences in rev-vdW-DF2 by a mean 0.11 eV (13% of their mean size) and at most 0.53 eV, in 18 cases, and the formation energies by a mean 0.09 eV (5% of their mean size) and at most 0.59 eV, in 20 cases.", "Between the atoms, a larger slab moved those differences in rev-vdW-DF2 by a mean 0.08 eV (4% of their mean size) and at most 0.37 eV, in 9 cases, and the formation energies by a mean 0.05 eV (4% of their mean size) and at most 0.20 eV, in 9 cases.", "With three times the starts, on the same potential, 1 of 119 states and 1 of 15 tops were new or over 0.05 eV lower."], "sites": [{"site_under_the_outermost_atoms_Å": 0.0, "the_guest_lies": "beside or over the vacancy, rather than in it", "formation_energy_eV": {"rev-vdW-DF2": 0.92, "RPBE": 1.1, "BEEF-vdW": 0.85, "r²SCAN+rVV10": 1.0, "range": "0.25 eV, 26% of their mean size", "signs": "agree"}, "energy_over_that_at_4.6_Å_eV": {"rev-vdW-DF2": -0.75, "RPBE": -0.89, "BEEF-vdW": -0.85, "r²SCAN+rVV10": -0.88, "range": "0.14 eV, 17% of their mean size", "signs": "agree"}, "in_rev-vdW-DF2": {"move_off_the_site_Å": 1.05, "height_over_the_clean_face's_outermost_atoms_Å": 0.11, "nearest_neighbours_Å": {"Si": [1.82], "Ni": [2.24, 2.24]}, "bader_charge_e": -0.82, "largest_move_of_a_film_atom_Å": 0.16, "it_and_its_neighbours_Å": "F 0.00 0.00 0.11; Si 0.00 1.12 -1.33; Ni 2.07 0.07 -0.73; Ni -2.08 0.07 -0.73"}}, {"site_under_the_outermost_atoms_Å": 1.4, "outcome": "No minimum was found with the guest on that site. DFT's starts ended 3 with the guest over 2.4 Å from the site."}, {"site_under_the_outermost_atoms_Å": 3.0, "the_guest_lies": "beside or over the vacancy, rather than in it", "formation_energy_eV": {"rev-vdW-DF2": 1.38, "RPBE": 1.68, "BEEF-vdW": 1.38, "r²SCAN+rVV10": 1.46, "range": "0.30 eV, 20% of their mean size", "signs": "agree"}, "energy_over_that_at_4.6_Å_eV": {"rev-vdW-DF2": -0.29, "RPBE": -0.32, "BEEF-vdW": -0.31, "r²SCAN+rVV10": -0.41, "range": "0.12 eV, 36% of their mean size", "signs": "agree"}, "in_rev-vdW-DF2": {"move_off_the_site_Å": 1.22, "height_over_the_clean_face's_outermost_atoms_Å": -2.47, "nearest_neighbours_Å": {"Si": [1.71], "Ni": [2.02]}, "bader_charge_e": -0.88, "largest_move_of_a_film_atom_Å": 0.62, "it_and_its_neighbours_Å": "F 0.00 0.00 -2.47; Si -0.72 0.42 -0.98; Ni -1.14 0.66 -4.01"}}, {"site_under_the_outermost_atoms_Å": 4.6, "the_guest_lies": "beside or over the vacancy, rather than in it", "formation_energy_eV": {"rev-vdW-DF2": 1.68, "RPBE": 1.99, "BEEF-vdW": 1.69, "r²SCAN+rVV10": 1.87, "range": "0.31 eV, 17% of their mean size", "signs": "agree"}, "in_rev-vdW-DF2": {"move_off_the_site_Å": 1.13, "height_over_the_clean_face's_outermost_atoms_Å": -3.87, "nearest_neighbours_Å": {"Si": [1.71], "Ni": [2.11]}, "bader_charge_e": -0.88, "largest_move_of_a_film_atom_Å": 0.37, "it_and_its_neighbours_Å": "F 0.00 0.00 -3.87; Si 1.41 0.36 -2.97; Ni -0.86 1.93 -3.81"}}], "run_times": ["rev-vdW-DF2 single points on a crystal at several volumes in VASP, 2 runs (2 to 3 atoms): 395 to 471 s each on 16 vCPUs (AMD EPYC).", "RPBE single points on a crystal at several volumes in VASP, 2 runs (2 to 3 atoms): 23 to 51 s each on 16 vCPUs (AMD EPYC).", "BEEF-vdW single points on a crystal at several volumes in VASP, 2 runs (2 to 3 atoms): 395 to 430 s each on 16 vCPUs (AMD EPYC).", "r²SCAN+rVV10 single points on a crystal at several volumes in VASP, 2 runs (2 to 3 atoms): 172 to 367 s each on 16 vCPUs (AMD EPYC).", "a search with the learned potential PET-MAD, 5 runs (48 atoms): 31 to 135 s each on 16 vCPUs (AMD EPYC, Intel Xeon).", "rev-vdW-DF2 relaxation of a slab in VASP, with the learned potential PET-MAD choosing the steps, 10 runs (48 atoms): 256 to 2,555 s each on 16 vCPUs (AMD EPYC, Intel Xeon).", "rev-vdW-DF2 single point on a slab in VASP, with Bader's charges by critic2, 5 runs (48 atoms): 316 to 476 s each on 16 vCPUs (AMD EPYC, Intel Xeon).", "RPBE, BEEF-vdW and r²SCAN+rVV10 single points on a slab in VASP, 4 runs (48 atoms): 1,387 to 2,430 s each on 16 vCPUs (AMD EPYC).", "rev-vdW-DF2 test for spin in VASP, 4 runs (48 atoms): 600 to 968 s each on 16 vCPUs (AMD EPYC).", "rev-vdW-DF2 relaxation of a molecule, and its single points in four functionals, in VASP, 2 runs (2 atoms): 132 to 278 s each on 16 vCPUs (AMD EPYC, Intel Xeon)."]}